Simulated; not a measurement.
{"formula": "CsEuS2", "space_group": "R-3m", "property": "electric field gradients and quadrupole couplings", "method": {"name": "r²SCAN+rVV10", "program": "dft", "known_error": "In our tests on 74 crystals, none a known magnet or with a U, 83 quadrupole couplings lay typically 10% from the measured ones, but small ones can be far off, and in four salts with nearly degenerate d orbitals Fe's Mössbauer splittings were mostly 1.6 to 3 times too large."}, "notes": ["The gradients are for atoms at rest. Vzz is the tensor's principal value of largest size. A coupling is the size of eQVzz/h, for the isotope's tabulated quadrupole moment Q (Stone, IAEA, INDC(NDS)-0833, 2021).", "Spin–orbit coupling is left out, which can move the gradients at and beside Eu. In our tests it moved some heavy elements' by next to nothing, and Bi's in Bi₂Se₃ by over half.", "The gradients are those of the magnetic state, whose order, uneven filling of the orbitals or slight distortion can give a site a gradient or an asymmetry that the structure's symmetry forbids. Where it makes a site's atoms differ, the largest is given. An NQR line leaves out the hyperfine field of that order, which would split it.", "The remaining notes are on the crystal's structure and ground state.", "r²SCAN can make the volume of a compound of divalent Eu 5% too small. It also binds trivalent Eu too weakly, by about 0.6 eV for each Eu atom beyond its usual error, in our test against measurement."], "caution": "Some of these results are doubtful; see the notes after them.", "structure": {"cell": {"a": 4.202, "c": 23.8}, "sites": [["Cs", "3a", 0, 0, 0], ["Eu", "3b", 0, 0, 0.5], ["S", "6c", 0, 0, 0.2277]], "relaxed_in": "r²SCAN+rVV10", "starting_structure": "a calculated one from the Materials Project"}, "values": {"sites": {"Cs": {"Vzz_1e21_V_per_m2": -15.5, "asymmetry": 0.0, "isotope": "133Cs", "quadrupole_coupling_size_MHz": 1.29, "highest_NQR_line_MHz": 0.276}, "Eu": {"Vzz_1e21_V_per_m2": null}, "S": {"Vzz_1e21_V_per_m2": 1.54, "asymmetry": 0.0, "Vzz_axis": "along c", "isotope": "33S", "quadrupole_coupling_size_MHz": 2.59, "highest_NQR_line_MHz": 1.3}}}, "ground_state": {"method": "r²SCAN+rVV10", "program": "dft", "energy_above_hull_meV_per_atom": 30, "magnetic_order": "ferromagnetic", "kind_of_order_is_decided_in_this_method": false}, "notes_on_the_results": {"notes": ["In 10²¹ V/m², Vzz comes out as +6.07 (asymmetry 0.00) at Eu. That isn't given as a value, since the f shell isn't half full, and this calculation can't be relied on for which of its orbitals are filled.", "By Löwdin's projections, S's p orbital along the axis of Vzz holds 1.52 electrons, and the two across it 1.57 each on average. These counts move charge from anions to cations, so they compare only between sites with like neighbours, and to about 0.03 electron. In our tests an imbalance of under 0.2 electron followed the gradient poorly.", "At Cs, a coarser mesh of k-points may change the gradient by up to a quarter, or by 0.04 × 10²¹ V/m² where it is small.", "The remaining notes are on the crystal's structure and ground state.", "Its Eu has a moment of about 6 μB, which marks it as trivalent, or nearly so. The real trivalent ion has no moment in its ground state, since its orbital moment, which is left out here, cancels its spin. r²SCAN+rVV10 also puts its one empty majority-spin 4f level at or just above the Fermi level, which closes any real gap or makes it far too narrow.", "The magnetic order is undecided, since the lowest states are too close to rank with confidence.", "r²SCAN puts europium's filled 4f states too high, which often closes a gap, and then makes its magnetic order unreliable. In that functional the crystal's electrons nearly fill whole bands, so the real one may well be a semiconductor.", "r²SCAN+rVV10 can choose the wrong magnetic order in a metal."]}, "run_times": {"this_property": ["r²SCAN+rVV10 single point with electric field gradients, 2 runs (4 atoms, spin-polarised): 49 s (4,000 k-points) and 1.7 min (10,584 k-points) on 16 vCPUs (AMD EPYC).", "r²SCAN+rVV10 single point (4 atoms, 2,048 k-points, spin-polarised): 28 s on 16 vCPUs (AMD EPYC).", "Together these used 48 vCPU-minutes."]}}